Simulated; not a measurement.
{"formula": "BaZn2As2", "space_group": "Fddd", "property": "band gap", "method": {"name": "HSE06, without phonons or spin–orbit coupling, but for the values that name the coupling", "program": "dft", "known_error": "In our tests on 27 semiconductors to which it gave under 1 eV, HSE06 missed the measured gap by 0.2 eV on average."}, "notes": ["In our tests on 16 gaps under 4 eV, HSE06 with the coupling was 0.2 eV narrower than measured on average, and it can be 1 eV narrower in an ionic crystal."], "structure": {"origin_choice": 2, "cell": {"a": 8.235, "b": 10.699, "c": 10.869}, "sites": [["Ba", "8a", 0.125, 0.125, 0.125], ["Zn", "16f", 0.125, 0.4958, 0.125], ["As", "16g", 0.125, 0.125, 0.4287]], "relaxed_in": "r²SCAN+rVV10", "starting_structure": "a calculated one from the Alexandria database"}, "values": {"band_gap_eV": 0.72, "gap_type": "direct", "valence_top_at": "Γ", "conduction_bottom_at": "Γ", "least_direct_gap_eV": 0.72, "band_gap_with_spin_orbit_eV": 0.66}, "measured": ["Measured on BaZn2As2 (tetragonal ThCr2Si2-type (beta), I4/mmm): band gap 0.23 eV (ceramic, four-probe dc conductivity)."], "ground_state": {"method": "r²SCAN+rVV10", "program": "dft", "energy_above_hull_meV_per_atom": 59, "band_gap_eV": 0.42, "magnetic_order": "none"}, "notes_on_the_results": {"notes": ["The gap with spin–orbit coupling is HSE06's, less the 0.06 eV that the coupling takes from the gap in r²SCAN on this structure.", "The remaining notes are on the crystal's structure and ground state.", "The crystal lies 59 meV per atom above another structure of this formula, a measured one (COD 7221354) in space group Pnma."]}, "run_times": {"this_property": ["HSE06 single point with band energies (10 atoms, 4×4×4 k-mesh, bands at 1 k-point): 19 s on 16 vCPUs (AMD EPYC).", "r²SCAN single point, 2 runs (10 atoms): 7 s (45 k-points) and 16 s (192 k-points) on 4 vCPUs.", "r²SCAN single point with band energies (10 atoms, 105 k-points, bands at 95 k-points): 10 s on 16 vCPUs (AMD EPYC).", "r²SCAN single point with band energies, 3 runs (10 atoms, 105 k-points): from 10 s (bands at 4 k-points) to 11 s (bands at 5 k-points) on 4 vCPUs (AMD EPYC), summing to 31 s.", "r²SCAN+SOC single point with band energies (10 atoms, 4×4×4 k-mesh, with a search for the band edges over many further k-points): 8 s on 16 vCPUs (AMD EPYC).", "Together these used 13 vCPU-minutes.", "Of these, the runs added for a study of the band edges with spin–orbit coupling (methods run: r²SCAN, r²SCAN+SOC) used 8.4 vCPU-minutes.", "A calculation may also rest on runs that weren't added for it."]}}